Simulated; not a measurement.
{"formula": "RbSnIO6", "space_group": "P6_322", "property": "band gap", "method": {"name": "HSE06, without phonons or spin–orbit coupling, but for the values that name the coupling", "program": "dft"}, "notes": ["The change that spin–orbit coupling makes to the gap is from HSE06 made self-consistent with it."], "structure": {"cell": {"a": 5.306, "c": 12.652}, "sites": [["Rb", "2a", 0, 0, 0], ["Sn", "2c", "1/3", "2/3", 0.25], ["I", "2d", "1/3", "2/3", 0.75], ["O", "12i", 0.0254, 0.3944, 0.8364]], "relaxed_in": "r²SCAN", "starting_structure": "a calculated one from the Materials Project"}, "values": {"band_gap_eV": 4.18, "gap_type": "indirect", "valence_top_at": "K", "conduction_bottom_at": "Γ", "least_direct_gap_eV": 4.34, "least_direct_gap_at": "Γ", "band_gap_with_spin_orbit_eV": 4.19, "least_direct_gap_with_spin_orbit_eV": 4.34}, "ground_state": {"method": "r²SCAN", "program": "dft", "energy_above_hull_meV_per_atom": 38, "band_gap_eV": 3.07, "band_gap_with_spin_orbit_eV": 3.07, "magnetic_order": "none"}, "notes_on_the_results": {"on_the_method": {"known_error": "In our tests on crystals other than halides to which it gave 4 to 6 eV, HSE06 missed 14 measured band gaps by 0.4 eV on average, nearly always too narrow, and 28 edges of absorption by as much, either way."}}, "run_times": {"this_property": ["HSE06 single point with band energies, 2 runs (18 atoms, 32 k-points): 24 s (bands at 1 k-point) and 27 s (bands at 2 k-points) on 16 vCPUs (AMD EPYC).", "HSE06+SOC single point with band energies (18 atoms, 32 k-points, bands at 1 k-point): 5.7 min on 32 vCPUs (Intel Xeon).", "Together these used 3.3 vCPU-hours."]}}